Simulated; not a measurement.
{"formula": "Mg3Ag4Zn4", "space_group": "I4/mmm", "property": "electric field gradients and quadrupole couplings", "method": {"name": "r²SCAN", "program": "dft", "known_error": "In our tests on 74 crystals, 83 quadrupole couplings of various elements lay typically 10% from the measured ones, and within 25% four times in five, though small ones can be far off."}, "notes": ["The gradients are for atoms at rest. Vzz is the tensor's principal value of largest size. A coupling is the size of eQVzz/h, for the isotope's tabulated quadrupole moment Q (Stone, IAEA, INDC(NDS)-0833, 2021). A site's number counts its element's sites in the structure's order."], "caution": "Some of these results are doubtful; see the notes after them.", "structure": {"cell": {"a": 3.263, "c": 34.157}, "sites": [["Mg", "2a", 0, 0, 0], ["Mg", "4e", 0, 0, 0.3618], ["Ag", "4e", 0, 0, 0.1868], ["Ag", "4e", 0, 0, 0.4505], ["Zn", "4e", 0, 0, 0.0904], ["Zn", "4e", 0, 0, 0.2705]], "relaxed_in": "r²SCAN", "starting_structure": "a calculated one from the Alexandria database"}, "values": {"sites": {"Mg1": {"Vzz_1e21_V_per_m2": 0.22, "asymmetry": 0.01, "isotope": "25Mg", "quadrupole_coupling_size_MHz": 1.05, "highest_NQR_line_MHz": 0.316}, "Mg2": {"Vzz_1e21_V_per_m2": -0.03}, "Ag1": {"Vzz_1e21_V_per_m2": -2.45, "asymmetry": 0.0}, "Ag2": {"Vzz_1e21_V_per_m2": null}, "Zn1": {"Vzz_1e21_V_per_m2": -0.54, "asymmetry": 0.0, "Vzz_axis": "along c", "isotope": "67Zn", "quadrupole_coupling_size_MHz": 1.6, "highest_NQR_line_MHz": 0.48}, "Zn2": {"Vzz_1e21_V_per_m2": -1.62, "asymmetry": 0.01, "Vzz_axis": "along c (towards a neighbouring Ag)", "isotope": "67Zn", "quadrupole_coupling_size_MHz": 4.79, "highest_NQR_line_MHz": 1.44}}}, "ground_state": {"method": "r²SCAN", "program": "dft", "energy_above_hull_meV_per_atom": 42, "magnetic_order": "none"}, "notes_on_the_results": {"notes": ["In 10²¹ V/m², Vzz comes out as +0.12 (asymmetry 0.16) at Ag2. That isn't given as a value, since it changes much with the k-points.", "At Zn1, a coarser mesh of k-points changes the gradient by 24%.", "At Mg1, Mg2 and Ag1, a coarser mesh of k-points may change the gradient by up to a quarter, or by 0.04 × 10²¹ V/m² where it is small.", "At Mg2 the asymmetry comes out as 0.04, and 25Mg's coupling and highest NQR line as 0.158 and 0.047 MHz. Only Vzz is given as a value, and it shows only that the gradient is near zero, since in a metal so small a one may be mostly the k-mesh's noise.", "The remaining notes are on the crystal's structure and ground state.", "The crystal's relaxation began in space group Immm with 11 atoms in the primitive cell, and ended within 0.03 Å of the higher symmetry of space group I4/mmm."]}, "run_times": {"this_property": ["r²SCAN single point with electric field gradients (11 atoms, 1,024 k-points): 26 s on 16 vCPUs (AMD EPYC).", "r²SCAN single point with electric field gradients (11 atoms, 484 k-points): 40 s on 4 vCPUs (AMD EPYC).", "Together these used 9.6 vCPU-minutes."]}}